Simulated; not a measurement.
{"material": "amorphous Al₀.₆B₀.₄O₁.₅ on GaN", "family": "amorphous insulators on GaN and silicon carbide", "design": {"channel": "GaN", "host": "Al", "guest": "B", "share": 0.4, "nitrogen": 0}, "what": "one periodic stack of amorphous Al₀.₆B₀.₄O₁.₅ and GaN(0001), with two interfaces", "formula": "Al31Ga120B21H18N120O87", "method": "Quenched from the melt with the learned potential PET-MAD, and partly relaxed in r²SCAN with the channel's inner planes held. The barriers use this stack's line-up, HSE06 edges for the channel, and dielectric-dependent PBE0 edges for the vibrating glass. The channel is two mirrored halves, whose backs are capped with hydrogen and face each other across a gap.", "check_against_measurements": {"summary": "Barriers for holes were compared with 18 photoemission values from three groups, mostly of simple oxides on GaN. A change of insulator within one group's values was 0.63 eV off, against 1.03 eV for predicting no change, but among the metal oxides alone it was hardly better than predicting no change. Barriers for electrons failed the same check (1.6 eV off, no better than no change), and oxynitrides, the interface's own dipole and the other properties are unchecked.", "properties": {"barrier for holes": {"bar": "missed, with an error in a change of 0.63 eV, where 0.5 was allowed and predicting no change gives 1.03", "least_change_taken_as_resolved": "0.65 eV"}}, "failed": {"barrier for electrons": "an error in a change of 1.63 eV, against a bar of 0.50 and 1.60 for predicting no change"}}, "known_limit": "Against 12 measured cases on GaN and SiC, ten of this method's conduction edges were within about 0.8 eV, as often high as low. MgO's was about 3 eV too low, and that of an oxide of Al and Ti 1.5 eV too high. So a change in the barrier for electrons between insulators was no better than predicting none.", "caveats": ["By our own rule, a cell is partly crystallised if its cations' strongest Bragg peak is over half a perfect crystal's. Glassy ones have 0.15 to 0.4 of it, and some lie between.", "The hybrid's gaps of these glasses can miss those of real films by about 2 eV either way. Silica's is 9.9 eV against a measured 8.9 (Afanas'ev and Stesmans, 2000), and MgO's barriers on GaN are 2.3 eV for holes and 0.1 for electrons, against a measured 1.2 and 2.8 (Supardan and colleagues, 2019)."], "against_photoemission": "This very pair wasn't compared. In the check's Al₂O₃ on GaN, the insulator's conduction edge over the channel's valence edge is 0.13 eV above the median of 3 series of measurements (whose values span 0.8 eV), and the barrier for holes is within 0.1 eV of the median of 2 series of measurements (whose values span 0.8 eV). In the check's Al₀.₆₄Ti₀.₃₆O₁.₆₈ on GaN, the insulator's conduction edge over the channel's valence edge is 1.55 eV above one group's measured value, and the barrier for holes is 0.66 eV above one group's measured value. This design may miss by another amount.", "quench_ps": 13.8, "partly_crystallised": false, "strongest_bragg_peak_of_the_cations": 0.181, "barriers_ev": {"electrons": 3.27, "holes": 1.9}, "r2scan_gap_at_one_k_point_ev": 1.79, "largest_force_left_ev_angstrom": 0.089, "structure_from_learned_potential": {"lattice_angstrom": [[9.567, 5.524, 0.0], [-9.567, 5.524, 0.0], [0.0, 0.0, 45.634]], "sites_fractional": [["Ga", 0.9968, 0.5013, 0.6136], ["Ga", 0.1655, 0.8344, 0.6108], ["Ga", 0.0018, 0.9999, 0.6127], ["Ga", 0.1541, 0.3243, 0.6156], ["Ga", 0.3344, 0.6656, 0.6145], ["Ga", 0.3314, 0.1636, 0.6138], ["Ga", 0.4951, 0.491, 0.6161], ["Ga", 0.674, 0.8329, 0.6169], ["Ga", 0.4989, 0.0032, 0.6155], ["Ga", 0.668, 0.3331, 0.6121], ["Ga", 0.8327, 0.6671, 0.6133], ["Ga", 0.8304, 0.1685, 0.6133], ["N", 0.1683, 0.6655, 0.6004], ["N", 0.3348, 0.9992, 0.5993], ["N", 0.1676, 0.1674, 0.6], ["N", 0.327, 0.4942, 0.6027], ["N", 0.5041, 0.8343, 0.6035], ["N", 0.4979, 0.3294, 0.6003], ["N", 0.6607, 0.6612, 0.6016], ["N", 0.8341, 0.0015, 0.6008], ["N", 0.6642, 0.1635, 0.5995], ["N", 0.8347, 0.5037, 0.5989], ["N", 0.9974, 0.8311, 0.5985], ["N", 0.9955, 0.3357, 0.6001], ["Ga", 0.1668, 0.666, 0.5575], ["Ga", 0.3345, 0.0006, 0.5572], ["Ga", 0.1671, 0.167, 0.5576], ["Ga", 0.3323, 0.4987, 0.5588], ["Ga", 0.5013, 0.8341, 0.5589], ["Ga", 0.4996, 0.333, 0.5578], ["Ga", 0.6655, 0.6657, 0.5584], ["Ga", 0.8331, 0.9999, 0.558], ["Ga", 0.6663, 0.166, 0.5573], ["Ga", 0.8339, 0.5009, 0.557], ["Ga", 0.9992, 0.8327, 0.5567], ["Ga", 0.9996, 0.3338, 0.5576], ["N", 0.0, 0.5, 0.5439], ["N", 0.1667, 0.8333, 0.5439], ["N", 0.0, 0.0, 0.5439], ["N", 0.1667, 0.3333, 0.5439], ["N", 0.3333, 0.6667, 0.5439], ["N", 0.3333, 0.1667, 0.5439], ["N", 0.5, 0.5, 0.5439], ["N", 0.6667, 0.8333, 0.5439], ["N", 0.5, 0.0, 0.5439], ["N", 0.6667, 0.3333, 0.5439], ["N", 0.8333, 0.6667, 0.5439], ["N", 0.8333, 0.1667, 0.5439], ["Ga", 0.0, 0.5, 0.501], ["Ga", 0.1667, 0.8333, 0.501], ["Ga", 0.0, 0.0, 0.501], ["Ga", 0.1667, 0.3333, 0.501], ["Ga", 0.3333, 0.6667, 0.501], ["Ga", 0.3333, 0.1667, 0.501], ["Ga", 0.5, 0.5, 0.501], ["Ga", 0.6667, 0.8333, 0.501], ["Ga", 0.5, 0.0, 0.501], ["Ga", 0.6667, 0.3333, 0.501], ["Ga", 0.8333, 0.6667, 0.501], ["Ga", 0.8333, 0.1667, 0.501], ["N", 0.1667, 0.6667, 0.487], ["N", 0.3333, 1.0, 0.487], ["N", 0.1667, 0.1667, 0.487], ["N", 0.3333, 0.5, 0.487], ["N", 0.5, 0.8333, 0.487], ["N", 0.5, 0.3333, 0.487], ["N", 0.6667, 0.6667, 0.487], ["N", 0.8333, 1.0, 0.487], ["N", 0.6667, 0.1667, 0.487], ["N", 0.8333, 0.5, 0.487], ["N", 0.0, 0.8333, 0.487], ["N", 1.0, 0.3333, 0.487], ["Ga", 0.1667, 0.6667, 0.4441], ["Ga", 0.3333, 1.0, 0.4441], ["Ga", 0.1667, 0.1667, 0.4441], ["Ga", 0.3333, 0.5, 0.4441], ["Ga", 0.5, 0.8333, 0.4441], ["Ga", 0.5, 0.3333, 0.4441], ["Ga", 0.6667, 0.6667, 0.4441], ["Ga", 0.8333, 1.0, 0.4441], ["Ga", 0.6667, 0.1667, 0.4441], ["Ga", 0.8333, 0.5, 0.4441], ["Ga", 0.0, 0.8333, 0.4441], ["Ga", 1.0, 0.3333, 0.4441], ["N", 0.0, 0.5, 0.4301], ["N", 0.1667, 0.8333, 0.4301], ["N", 0.0, 0.0, 0.4301], ["N", 0.1667, 0.3333, 0.4301], ["N", 0.3333, 0.6667, 0.4301], ["N", 0.3333, 0.1667, 0.4301], ["N", 0.5, 0.5, 0.4301], ["N", 0.6667, 0.8333, 0.4301], ["N", 0.5, 0.0, 0.4301], ["N", 0.6667, 0.3333, 0.4301], ["N", 0.8333, 0.6667, 0.4301], ["N", 0.8333, 0.1667, 0.4301], ["Ga", 0.0, 0.5, 0.3872], ["Ga", 0.1667, 0.8333, 0.3872], ["Ga", 0.0, 0.0, 0.3872], ["Ga", 0.1667, 0.3333, 0.3872], ["Ga", 0.3333, 0.6667, 0.3872], ["Ga", 0.3333, 0.1667, 0.3872], ["Ga", 0.5, 0.5, 0.3872], ["Ga", 0.6667, 0.8333, 0.3872], ["Ga", 0.5, 0.0, 0.3872], ["Ga", 0.6667, 0.3333, 0.3872], ["Ga", 0.8333, 0.6667, 0.3872], ["Ga", 0.8333, 0.1667, 0.3872], ["N", 0.1667, 0.6667, 0.3732], ["N", 0.3333, 1.0, 0.3732], ["N", 0.1667, 0.1667, 0.3732], ["N", 0.3333, 0.5, 0.3732], ["N", 0.5, 0.8333, 0.3732], ["N", 0.5, 0.3333, 0.3732], ["N", 0.6667, 0.6667, 0.3732], ["N", 0.8333, 1.0, 0.3732], ["N", 0.6667, 0.1667, 0.3732], ["N", 0.8333, 0.5, 0.3732], ["N", 0.0, 0.8333, 0.3732], ["N", 1.0, 0.3333, 0.3732], ["H", 0.3333, 1.0, 0.3508], ["H", 0.1667, 0.1667, 0.3508], ["H", 0.3333, 0.5, 0.3508], ["H", 0.5, 0.8333, 0.3508], ["H", 0.6667, 0.6667, 0.3508], ["H", 0.6667, 0.1667, 0.3508], ["H", 0.8333, 0.5, 0.3508], ["H", 0.0, 0.8333, 0.3508], ["H", 1.0, 0.3333, 0.3508], ["Ga", 0.0025, 0.5016, 0.0025], ["Ga", 0.1724, 0.8329, 0.0014], ["Ga", 0.0076, 0.0071, 0.9986], ["Ga", 0.1744, 0.3428, 0.9983], ["Ga", 0.3355, 0.6688, 0.9994], ["Ga", 0.3332, 0.1668, 0.9996], ["Ga", 0.505, 0.501, 0.9993], ["Ga", 0.6682, 0.8398, 0.9977], ["Ga", 0.4986, 0.9992, 0.9978], ["Ga", 0.6671, 0.3349, 0.002], ["Ga", 0.8382, 0.671, 0.0016], ["Ga", 0.8363, 0.1736, 0.0002], ["N", 0.1669, 0.665, 0.0153], ["N", 0.3344, 0.0009, 0.0139], ["N", 0.1675, 0.1727, 0.0137], ["N", 0.3447, 0.5081, 0.0145], ["N", 0.505, 0.8377, 0.0138], ["N", 0.5016, 0.3338, 0.0145], ["N", 0.6701, 0.6729, 0.0125], ["N", 0.8384, 0.0054, 0.0118], ["N", 0.669, 0.169, 0.0143], ["N", 0.8341, 0.5034, 0.0155], ["N", 0.0054, 0.8392, 0.0135], ["N", 0.0033, 0.3341, 0.0143], ["Ga", 0.1672, 0.6664, 0.0575], ["Ga", 0.3344, 0.0006, 0.0566], ["Ga", 0.1666, 0.1679, 0.0563], ["Ga", 0.3349, 0.5013, 0.0567], ["Ga", 0.5009, 0.8342, 0.0562], ["Ga", 0.4999, 0.3333, 0.057], ["Ga", 0.6661, 0.6676, 0.0562], ["Ga", 0.834, 0.0006, 0.0559], ["Ga", 0.6666, 0.1663, 0.0568], ["Ga", 0.8333, 0.5002, 0.0577], ["Ga", 0.0012, 0.8347, 0.0568], ["Ga", 0.0008, 0.3327, 0.0569], ["N", 0.0, 0.5, 0.0709], ["N", 0.1667, 0.8333, 0.0709], ["N", 0.0, 0.0, 0.0709], ["N", 0.1667, 0.3333, 0.0709], ["N", 0.3333, 0.6667, 0.0709], ["N", 0.3333, 0.1667, 0.0709], ["N", 0.5, 0.5, 0.0709], ["N", 0.6667, 0.8333, 0.0709], ["N", 0.5, 0.0, 0.0709], ["N", 0.6667, 0.3333, 0.0709], ["N", 0.8333, 0.6667, 0.0709], ["N", 0.8333, 0.1667, 0.0709], ["Ga", 0.0, 0.5, 0.1138], ["Ga", 0.1667, 0.8333, 0.1138], ["Ga", 0.0, 0.0, 0.1138], ["Ga", 0.1667, 0.3333, 0.1138], ["Ga", 0.3333, 0.6667, 0.1138], ["Ga", 0.3333, 0.1667, 0.1138], ["Ga", 0.5, 0.5, 0.1138], ["Ga", 0.6667, 0.8333, 0.1138], ["Ga", 0.5, 0.0, 0.1138], ["Ga", 0.6667, 0.3333, 0.1138], ["Ga", 0.8333, 0.6667, 0.1138], ["Ga", 0.8333, 0.1667, 0.1138], ["N", 0.1667, 0.6667, 0.1279], ["N", 0.3333, 1.0, 0.1279], ["N", 0.1667, 0.1667, 0.1279], ["N", 0.3333, 0.5, 0.1279], ["N", 0.5, 0.8333, 0.1279], ["N", 0.5, 0.3333, 0.1279], ["N", 0.6667, 0.6667, 0.1279], ["N", 0.8333, 1.0, 0.1279], ["N", 0.6667, 0.1667, 0.1279], ["N", 0.8333, 0.5, 0.1279], ["N", 0.0, 0.8333, 0.1279], ["N", 1.0, 0.3333, 0.1279], ["Ga", 0.1667, 0.6667, 0.1707], ["Ga", 0.3333, 1.0, 0.1707], ["Ga", 0.1667, 0.1667, 0.1707], ["Ga", 0.3333, 0.5, 0.1707], ["Ga", 0.5, 0.8333, 0.1707], ["Ga", 0.5, 0.3333, 0.1707], ["Ga", 0.6667, 0.6667, 0.1707], ["Ga", 0.8333, 1.0, 0.1707], ["Ga", 0.6667, 0.1667, 0.1707], ["Ga", 0.8333, 0.5, 0.1707], ["Ga", 0.0, 0.8333, 0.1707], ["Ga", 1.0, 0.3333, 0.1707], ["N", 0.0, 0.5, 0.1848], ["N", 0.1667, 0.8333, 0.1848], ["N", 0.0, 0.0, 0.1848], ["N", 0.1667, 0.3333, 0.1848], ["N", 0.3333, 0.6667, 0.1848], ["N", 0.3333, 0.1667, 0.1848], ["N", 0.5, 0.5, 0.1848], ["N", 0.6667, 0.8333, 0.1848], ["N", 0.5, 0.0, 0.1848], ["N", 0.6667, 0.3333, 0.1848], ["N", 0.8333, 0.6667, 0.1848], ["N", 0.8333, 0.1667, 0.1848], ["Ga", 0.0, 0.5, 0.2277], ["Ga", 0.1667, 0.8333, 0.2277], ["Ga", 0.0, 0.0, 0.2277], ["Ga", 0.1667, 0.3333, 0.2277], ["Ga", 0.3333, 0.6667, 0.2277], ["Ga", 0.3333, 0.1667, 0.2277], ["Ga", 0.5, 0.5, 0.2277], ["Ga", 0.6667, 0.8333, 0.2277], ["Ga", 0.5, 0.0, 0.2277], ["Ga", 0.6667, 0.3333, 0.2277], ["Ga", 0.8333, 0.6667, 0.2277], ["Ga", 0.8333, 0.1667, 0.2277], ["N", 0.1667, 0.6667, 0.2417], ["N", 0.3333, 1.0, 0.2417], ["N", 0.1667, 0.1667, 0.2417], ["N", 0.3333, 0.5, 0.2417], ["N", 0.5, 0.8333, 0.2417], ["N", 0.5, 0.3333, 0.2417], ["N", 0.6667, 0.6667, 0.2417], ["N", 0.8333, 1.0, 0.2417], ["N", 0.6667, 0.1667, 0.2417], ["N", 0.8333, 0.5, 0.2417], ["N", 0.0, 0.8333, 0.2417], ["N", 1.0, 0.3333, 0.2417], ["H", 0.3333, 1.0, 0.264], ["H", 0.1667, 0.1667, 0.264], ["H", 0.3333, 0.5, 0.264], ["H", 0.5, 0.8333, 0.264], ["H", 0.6667, 0.6667, 0.264], ["H", 0.6667, 0.1667, 0.264], ["H", 0.8333, 0.5, 0.264], ["H", 0.0, 0.8333, 0.264], ["H", 1.0, 0.3333, 0.264], ["O", 0.9403, 0.1106, 0.6916], ["B", 0.1676, 0.3649, 0.9382], ["O", 0.2966, 0.3704, 0.921], ["O", 0.1835, 0.6573, 0.9253], ["O", 0.9052, 0.9371, 0.8157], ["B", 0.2238, 0.7356, 0.9495], ["B", 0.6623, 0.4006, 0.7756], ["O", 0.7549, 0.454, 0.7019], ["B", 0.3373, 0.4188, 0.8917], ["O", 0.4606, 0.45, 0.6549], ["O", 0.0082, 0.8064, 0.9053], ["B", 0.5301, 0.6876, 0.8899], ["B", 0.1665, 0.6018, 0.7189], ["Al", 0.9604, 0.1447, 0.7284], ["O", 0.475, 0.6669, 0.6895], ["O", 0.4171, 0.5568, 0.8855], ["O", 0.299, 0.321, 0.8711], ["Al", 0.3909, 0.631, 0.7827], ["Al", 0.5421, 0.3077, 0.826], ["Al", 0.1639, 0.8653, 0.7237], ["O", 0.7252, 0.5665, 0.9075], ["B", 0.4265, 0.375, 0.6795], ["Al", 0.4375, 0.1213, 0.6799], ["O", 0.0269, 0.357, 0.7914], ["O", 0.5682, 0.7332, 0.9189], ["O", 0.6767, 0.9861, 0.9135], ["O", 0.0884, 0.5031, 0.8457], ["O", 0.8222, 0.0399, 0.86], ["O", 0.9997, 0.5363, 0.6553], ["O", 0.6156, 0.1965, 0.7], ["O", 0.0397, 0.0696, 0.9074], ["B", 0.6591, 0.6239, 0.7733], ["O", 0.6538, 0.8595, 0.8127], ["O", 0.2321, 0.5511, 0.7008], ["B", 0.6412, 0.8625, 0.9301], ["O", 0.5077, 0.2907, 0.9153], ["O", 0.7475, 0.7643, 0.7678], ["B", 0.925, 0.1818, 0.8561], ["O", 0.0121, 0.9749, 0.9561], ["B", 0.9562, 0.1812, 0.6667], ["Al", 0.2526, 0.2086, 0.8422], ["B", 0.7348, 0.4641, 0.8444], ["Al", 0.7493, 0.8595, 0.8461], ["O", 0.023, 0.8127, 0.7503], ["O", 0.6834, 0.8919, 0.9585], ["O", 0.8636, 0.5529, 0.8569], ["O", 0.2897, 0.0036, 0.7004], ["Al", 0.1084, 0.3941, 0.7557], ["O", 0.0133, 0.9656, 0.6513], ["O", 0.1269, 0.9722, 0.8005], ["Al", 0.8813, 0.8328, 0.7387], ["Al", 0.0017, 0.8114, 0.9438], ["O", 0.7629, 0.0922, 0.7905], ["O", 0.3348, 0.7606, 0.9657], ["B", 0.0841, 0.5238, 0.9169], ["O", 0.5243, 0.575, 0.7823], ["O", 0.2719, 0.3174, 0.8112], ["O", 0.0751, 0.2145, 0.9486], ["O", 0.8153, 0.2253, 0.958], ["B", 0.8409, 0.3638, 0.9584], ["O", 0.7735, 0.7845, 0.7068], ["O", 0.7101, 0.3534, 0.65], ["O", 0.7236, 0.8325, 0.6556], ["Al", 0.1489, 0.4049, 0.8217], ["O", 0.5263, 0.3334, 0.7882], ["O", 0.1403, 0.2685, 0.7327], ["Al", 0.3816, 0.3788, 0.7785], ["Al", 0.0129, 0.9432, 0.8824], ["O", 0.1027, 0.4107, 0.9175], ["O", 0.9182, 0.264, 0.7426], ["O", 0.8428, 0.6648, 0.6546], ["O", 0.7095, 0.3325, 0.8365], ["Al", 0.86, 0.6656, 0.8854], ["O", 0.3116, 0.1794, 0.9614], ["O", 0.2943, 0.5932, 0.8152], ["Al", 0.6697, 0.0953, 0.6788], ["O", 0.1448, 0.8007, 0.9595], ["O", 0.5373, 0.4745, 0.9594], ["O", 0.2873, 0.4698, 0.7655], ["O", 0.0311, 0.873, 0.698], ["O", 0.3123, 0.1251, 0.6535], ["O", 0.3106, 0.3426, 0.6955], ["O", 0.5179, 0.0504, 0.9601], ["Al", 0.6046, 0.991, 0.812], ["O", 0.158, 0.7136, 0.7055], ["O", 0.2735, 0.8855, 0.7571], ["B", 0.5102, 0.181, 0.9035], ["Al", 0.6581, 0.1046, 0.9384], ["B", 0.0463, 0.0918, 0.9365], ["Al", 0.849, 0.2682, 0.7772], ["Al", 0.1554, 0.6842, 0.6671], ["O", 0.971, 0.5123, 0.902], ["O", 0.7393, 0.3389, 0.7745], ["O", 0.5038, 0.3104, 0.6895], ["O", 0.1044, 0.5433, 0.7432], ["O", 0.173, 0.835, 0.6513], ["O", 0.5769, 0.0404, 0.8478], ["O", 0.4126, 0.7736, 0.7627], ["B", 0.387, 0.8781, 0.7701], ["Al", 0.8779, 0.8254, 0.6734], ["O", 0.221, 0.4422, 0.9642], ["O", 0.9037, 0.9984, 0.7513], ["O", 0.5177, 0.0459, 0.6555], ["O", 0.8586, 0.807, 0.8656], ["O", 0.9673, 0.4742, 0.9626], ["B", 0.3457, 0.6267, 0.6829], ["Al", 0.697, 0.0885, 0.8785], ["O", 0.4046, 0.0697, 0.8902], ["O", 0.6427, 0.1834, 0.9045], ["O", 0.1037, 0.0296, 0.849], ["O", 0.7205, 0.3767, 0.9593], ["Al", 0.1999, 0.677, 0.8301], ["Al", 0.1621, 0.9759, 0.6705], ["Al", 0.7023, 0.5208, 0.9431], ["O", 0.5993, 0.7715, 0.8676], ["O", 0.6433, 0.9606, 0.7004], ["Al", 0.8296, 0.5062, 0.6672], ["O", 0.7113, 0.5376, 0.7666], ["O", 0.0755, 0.2578, 0.6518], ["O", 0.3027, 0.6656, 0.6562], ["Al", 0.6406, 0.8113, 0.6909], ["O", 0.3642, 0.2991, 0.744], ["O", 0.627, 0.4861, 0.8395], ["Al", 0.799, 0.9417, 0.7858], ["Al", 0.1243, 0.8317, 0.7824], ["B", 0.6385, 0.3321, 0.6976], ["O", 0.8651, 0.2549, 0.8691], ["B", 0.2765, 0.3034, 0.7246], ["Al", 0.3965, 0.0082, 0.8546], ["O", 0.3887, 0.1601, 0.8374], ["Al", 0.4058, 0.3202, 0.9398], ["B", 0.0423, 0.9742, 0.8207], ["O", 0.4624, 0.9714, 0.7915], ["O", 0.8256, 0.1641, 0.6551], ["Al", 0.9397, 0.4419, 0.8671], ["O", 0.2873, 0.8353, 0.8482], ["O", 0.0466, 0.2381, 0.8421], ["O", 0.8456, 0.6755, 0.9602], ["O", 0.104, 0.6968, 0.8027]]}, "structure_after_r2scan": {"lattice_angstrom": [[9.567, 5.524, 0.0], [-9.567, 5.524, 0.0], [0.0, 0.0, 45.634]], "sites_fractional": [["Ga", 0.9962, 0.5008, 0.6139], ["Ga", 0.1657, 0.8344, 0.6108], ["Ga", 0.0019, 0.9998, 0.6131], ["Ga", 0.1536, 0.3235, 0.6162], ["Ga", 0.3335, 0.6646, 0.6153], ["Ga", 0.3319, 0.1639, 0.6144], ["Ga", 0.494, 0.49, 0.6169], ["Ga", 0.6746, 0.8331, 0.6172], ["Ga", 0.4989, 0.0034, 0.616], ["Ga", 0.6674, 0.3331, 0.6125], ["Ga", 0.8323, 0.6667, 0.6137], ["Ga", 0.8302, 0.1679, 0.6137], ["N", 0.168, 0.6649, 0.6006], ["N", 0.3351, 0.9995, 0.5995], ["N", 0.1678, 0.1674, 0.6003], ["N", 0.3267, 0.4939, 0.6031], ["N", 0.5034, 0.8337, 0.604], ["N", 0.4977, 0.3296, 0.6005], ["N", 0.6601, 0.6605, 0.602], ["N", 0.8345, 0.0016, 0.6009], ["N", 0.6644, 0.1637, 0.5998], ["N", 0.8345, 0.5034, 0.5991], ["N", 0.9971, 0.8307, 0.5987], ["N", 0.9953, 0.3354, 0.6004], ["Ga", 0.1667, 0.6658, 0.5577], ["Ga", 0.3347, 0.0009, 0.5574], ["Ga", 0.1672, 0.1671, 0.5579], ["Ga", 0.3323, 0.4985, 0.5591], ["Ga", 0.5012, 0.8341, 0.5592], ["Ga", 0.4995, 0.333, 0.558], ["Ga", 0.6653, 0.6655, 0.5587], ["Ga", 0.8333, 0.0001, 0.5581], ["Ga", 0.6663, 0.1661, 0.5576], ["Ga", 0.8339, 0.5009, 0.5572], ["Ga", 0.999, 0.8327, 0.5569], ["Ga", 0.9996, 0.3338, 0.5578], ["N", 0.0, 0.5, 0.5439], ["N", 0.1667, 0.8333, 0.5439], ["N", 0.0, 0.0, 0.5439], ["N", 0.1667, 0.3333, 0.5439], ["N", 0.3333, 0.6667, 0.5439], ["N", 0.3333, 0.1667, 0.5439], ["N", 0.5, 0.5, 0.5439], ["N", 0.6667, 0.8333, 0.5439], ["N", 0.5, 0.0, 0.5439], ["N", 0.6667, 0.3333, 0.5439], ["N", 0.8333, 0.6667, 0.5439], ["N", 0.8333, 0.1667, 0.5439], ["Ga", 0.0, 0.5, 0.501], ["Ga", 0.1667, 0.8333, 0.501], ["Ga", 0.0, 0.0, 0.501], ["Ga", 0.1667, 0.3333, 0.501], ["Ga", 0.3333, 0.6667, 0.501], ["Ga", 0.3333, 0.1667, 0.501], ["Ga", 0.5, 0.5, 0.501], ["Ga", 0.6667, 0.8333, 0.501], ["Ga", 0.5, 0.0, 0.501], ["Ga", 0.6667, 0.3333, 0.501], ["Ga", 0.8333, 0.6667, 0.501], ["Ga", 0.8333, 0.1667, 0.501], ["N", 0.1667, 0.6667, 0.487], ["N", 0.3333, 1.0, 0.487], ["N", 0.1667, 0.1667, 0.487], ["N", 0.3333, 0.5, 0.487], ["N", 0.5, 0.8333, 0.487], ["N", 0.5, 0.3333, 0.487], ["N", 0.6667, 0.6667, 0.487], ["N", 0.8333, 1.0, 0.487], ["N", 0.6667, 0.1667, 0.487], ["N", 0.8333, 0.5, 0.487], ["N", 0.0, 0.8333, 0.487], ["N", 1.0, 0.3333, 0.487], ["Ga", 0.1667, 0.6667, 0.4441], ["Ga", 0.3333, 1.0, 0.4441], ["Ga", 0.1667, 0.1667, 0.4441], ["Ga", 0.3333, 0.5, 0.4441], ["Ga", 0.5, 0.8333, 0.4441], ["Ga", 0.5, 0.3333, 0.4441], ["Ga", 0.6667, 0.6667, 0.4441], ["Ga", 0.8333, 1.0, 0.4441], ["Ga", 0.6667, 0.1667, 0.4441], ["Ga", 0.8333, 0.5, 0.4441], ["Ga", 0.0, 0.8333, 0.4441], ["Ga", 1.0, 0.3333, 0.4441], ["N", 0.0, 0.5, 0.4301], ["N", 0.1667, 0.8333, 0.4301], ["N", 0.0, 0.0, 0.4301], ["N", 0.1667, 0.3333, 0.4301], ["N", 0.3333, 0.6667, 0.4301], ["N", 0.3333, 0.1667, 0.4301], ["N", 0.5, 0.5, 0.4301], ["N", 0.6667, 0.8333, 0.4301], ["N", 0.5, 0.0, 0.4301], ["N", 0.6667, 0.3333, 0.4301], ["N", 0.8333, 0.6667, 0.4301], ["N", 0.8333, 0.1667, 0.4301], ["Ga", 0.0, 0.5, 0.3872], ["Ga", 0.1667, 0.8333, 0.3872], ["Ga", 0.0, 0.0, 0.3872], ["Ga", 0.1667, 0.3333, 0.3872], ["Ga", 0.3333, 0.6667, 0.3872], ["Ga", 0.3333, 0.1667, 0.3872], ["Ga", 0.5, 0.5, 0.3872], ["Ga", 0.6667, 0.8333, 0.3872], ["Ga", 0.5, 0.0, 0.3872], ["Ga", 0.6667, 0.3333, 0.3872], ["Ga", 0.8333, 0.6667, 0.3872], ["Ga", 0.8333, 0.1667, 0.3872], ["N", 0.1667, 0.6667, 0.3732], ["N", 0.3333, 1.0, 0.3732], ["N", 0.1667, 0.1667, 0.3732], ["N", 0.3333, 0.5, 0.3732], ["N", 0.5, 0.8333, 0.3732], ["N", 0.5, 0.3333, 0.3732], ["N", 0.6667, 0.6667, 0.3732], ["N", 0.8333, 1.0, 0.3732], ["N", 0.6667, 0.1667, 0.3732], ["N", 0.8333, 0.5, 0.3732], ["N", 0.0, 0.8333, 0.3732], ["N", 1.0, 0.3333, 0.3732], ["H", 0.3333, 1.0, 0.3508], ["H", 0.1667, 0.1667, 0.3508], ["H", 0.3333, 0.5, 0.3508], ["H", 0.5, 0.8333, 0.3508], ["H", 0.6667, 0.6667, 0.3508], ["H", 0.6667, 0.1667, 0.3508], ["H", 0.8333, 0.5, 0.3508], ["H", 0.0, 0.8333, 0.3508], ["H", 1.0, 0.3333, 0.3508], ["Ga", 0.0003, 0.4992, 0.0027], ["Ga", 0.1705, 0.8308, 0.001], ["Ga", 0.0062, 0.0051, 0.9986], ["Ga", 0.1715, 0.3401, 0.9991], ["Ga", 0.3332, 0.6669, 0.9994], ["Ga", 0.3317, 0.1652, 0.0001], ["Ga", 0.5027, 0.4989, 0.9998], ["Ga", 0.6659, 0.8377, 0.998], ["Ga", 0.497, 0.998, 0.9984], ["Ga", 0.6653, 0.3329, 0.0023], ["Ga", 0.8363, 0.6689, 0.0019], ["Ga", 0.8347, 0.1714, 0.0003], ["N", 0.1649, 0.6634, 0.0153], ["N", 0.3321, 0.9985, 0.014], ["N", 0.1655, 0.1704, 0.014], ["N", 0.3427, 0.5066, 0.0146], ["N", 0.5028, 0.8357, 0.0139], ["N", 0.5005, 0.3322, 0.0148], ["N", 0.6686, 0.6713, 0.0127], ["N", 0.837, 0.0034, 0.0118], ["N", 0.6679, 0.1678, 0.0146], ["N", 0.8323, 0.5015, 0.0156], ["N", 0.0042, 0.8374, 0.0135], ["N", 0.0009, 0.332, 0.0147], ["Ga", 0.1669, 0.6663, 0.0574], ["Ga", 0.3338, 0.0001, 0.0566], ["Ga", 0.1662, 0.1675, 0.0565], ["Ga", 0.3348, 0.5013, 0.0567], ["Ga", 0.5005, 0.8338, 0.0562], ["Ga", 0.4998, 0.3331, 0.0572], ["Ga", 0.6659, 0.6675, 0.0562], ["Ga", 0.8339, 0.0005, 0.0559], ["Ga", 0.6665, 0.1663, 0.0569], ["Ga", 0.8331, 0.5001, 0.0577], ["Ga", 0.0011, 0.8345, 0.0567], ["Ga", 0.0003, 0.3325, 0.057], ["N", 0.0, 0.5, 0.0709], ["N", 0.1667, 0.8333, 0.0709], ["N", 0.0, 0.0, 0.0709], ["N", 0.1667, 0.3333, 0.0709], ["N", 0.3333, 0.6667, 0.0709], ["N", 0.3333, 0.1667, 0.0709], ["N", 0.5, 0.5, 0.0709], ["N", 0.6667, 0.8333, 0.0709], ["N", 0.5, 0.0, 0.0709], ["N", 0.6667, 0.3333, 0.0709], ["N", 0.8333, 0.6667, 0.0709], ["N", 0.8333, 0.1667, 0.0709], ["Ga", 0.0, 0.5, 0.1138], ["Ga", 0.1667, 0.8333, 0.1138], ["Ga", 0.0, 0.0, 0.1138], ["Ga", 0.1667, 0.3333, 0.1138], ["Ga", 0.3333, 0.6667, 0.1138], ["Ga", 0.3333, 0.1667, 0.1138], ["Ga", 0.5, 0.5, 0.1138], ["Ga", 0.6667, 0.8333, 0.1138], ["Ga", 0.5, 0.0, 0.1138], ["Ga", 0.6667, 0.3333, 0.1138], ["Ga", 0.8333, 0.6667, 0.1138], ["Ga", 0.8333, 0.1667, 0.1138], ["N", 0.1667, 0.6667, 0.1279], ["N", 0.3333, 1.0, 0.1279], ["N", 0.1667, 0.1667, 0.1279], ["N", 0.3333, 0.5, 0.1279], ["N", 0.5, 0.8333, 0.1279], ["N", 0.5, 0.3333, 0.1279], ["N", 0.6667, 0.6667, 0.1279], ["N", 0.8333, 1.0, 0.1279], ["N", 0.6667, 0.1667, 0.1279], ["N", 0.8333, 0.5, 0.1279], ["N", 0.0, 0.8333, 0.1279], ["N", 1.0, 0.3333, 0.1279], ["Ga", 0.1667, 0.6667, 0.1707], ["Ga", 0.3333, 1.0, 0.1707], ["Ga", 0.1667, 0.1667, 0.1707], ["Ga", 0.3333, 0.5, 0.1707], ["Ga", 0.5, 0.8333, 0.1707], ["Ga", 0.5, 0.3333, 0.1707], ["Ga", 0.6667, 0.6667, 0.1707], ["Ga", 0.8333, 1.0, 0.1707], ["Ga", 0.6667, 0.1667, 0.1707], ["Ga", 0.8333, 0.5, 0.1707], ["Ga", 0.0, 0.8333, 0.1707], ["Ga", 1.0, 0.3333, 0.1707], ["N", 0.0, 0.5, 0.1848], ["N", 0.1667, 0.8333, 0.1848], ["N", 0.0, 0.0, 0.1848], ["N", 0.1667, 0.3333, 0.1848], ["N", 0.3333, 0.6667, 0.1848], ["N", 0.3333, 0.1667, 0.1848], ["N", 0.5, 0.5, 0.1848], ["N", 0.6667, 0.8333, 0.1848], ["N", 0.5, 0.0, 0.1848], ["N", 0.6667, 0.3333, 0.1848], ["N", 0.8333, 0.6667, 0.1848], ["N", 0.8333, 0.1667, 0.1848], ["Ga", 0.0, 0.5, 0.2277], ["Ga", 0.1667, 0.8333, 0.2277], ["Ga", 0.0, 0.0, 0.2277], ["Ga", 0.1667, 0.3333, 0.2277], ["Ga", 0.3333, 0.6667, 0.2277], ["Ga", 0.3333, 0.1667, 0.2277], ["Ga", 0.5, 0.5, 0.2277], ["Ga", 0.6667, 0.8333, 0.2277], ["Ga", 0.5, 0.0, 0.2277], ["Ga", 0.6667, 0.3333, 0.2277], ["Ga", 0.8333, 0.6667, 0.2277], ["Ga", 0.8333, 0.1667, 0.2277], ["N", 0.1667, 0.6667, 0.2417], ["N", 0.3333, 1.0, 0.2417], ["N", 0.1667, 0.1667, 0.2417], ["N", 0.3333, 0.5, 0.2417], ["N", 0.5, 0.8333, 0.2417], ["N", 0.5, 0.3333, 0.2417], ["N", 0.6667, 0.6667, 0.2417], ["N", 0.8333, 1.0, 0.2417], ["N", 0.6667, 0.1667, 0.2417], ["N", 0.8333, 0.5, 0.2417], ["N", 0.0, 0.8333, 0.2417], ["N", 1.0, 0.3333, 0.2417], ["H", 0.3333, 1.0, 0.264], ["H", 0.1667, 0.1667, 0.264], ["H", 0.3333, 0.5, 0.264], ["H", 0.5, 0.8333, 0.264], ["H", 0.6667, 0.6667, 0.264], ["H", 0.6667, 0.1667, 0.264], ["H", 0.8333, 0.5, 0.264], ["H", 0.0, 0.8333, 0.264], ["H", 1.0, 0.3333, 0.264], ["O", 0.9387, 0.1105, 0.6922], ["B", 0.161, 0.3575, 0.939], ["O", 0.2907, 0.3666, 0.9222], ["O", 0.1779, 0.6487, 0.9255], ["O", 0.8879, 0.9305, 0.8159], ["B", 0.2191, 0.7302, 0.9493], ["B", 0.6462, 0.3942, 0.777], ["O", 0.753, 0.455, 0.7026], ["B", 0.3255, 0.4117, 0.8924], ["O", 0.4591, 0.4447, 0.6556], ["O", 0.9938, 0.797, 0.9048], ["B", 0.5156, 0.6804, 0.8908], ["B", 0.167, 0.6018, 0.7197], ["Al", 0.9505, 0.1405, 0.7293], ["O", 0.4819, 0.6704, 0.6864], ["O", 0.4045, 0.5489, 0.8856], ["O", 0.2814, 0.3104, 0.8726], ["Al", 0.3767, 0.6261, 0.7845], ["Al", 0.5213, 0.2975, 0.8275], ["Al", 0.1563, 0.8609, 0.7238], ["O", 0.7107, 0.5668, 0.9085], ["B", 0.4225, 0.372, 0.6806], ["Al", 0.4373, 0.1205, 0.6808], ["O", 0.0114, 0.3534, 0.7925], ["O", 0.5511, 0.7256, 0.9199], ["O", 0.6657, 0.9792, 0.9139], ["O", 0.0738, 0.4977, 0.8471], ["O", 0.8079, 0.0335, 0.8603], ["O", 0.9963, 0.5354, 0.6557], ["O", 0.6161, 0.1974, 0.7004], ["O", 0.0277, 0.0599, 0.9078], ["B", 0.6428, 0.6178, 0.7745], ["O", 0.6364, 0.8534, 0.8134], ["O", 0.2511, 0.5635, 0.7047], ["B", 0.6297, 0.8562, 0.9306], ["O", 0.5016, 0.288, 0.9156], ["O", 0.7305, 0.7583, 0.7686], ["B", 0.9111, 0.1755, 0.8566], ["O", 0.0073, 0.9675, 0.9563], ["B", 0.9555, 0.181, 0.6673], ["Al", 0.2333, 0.2014, 0.8433], ["B", 0.714, 0.4479, 0.8465], ["Al", 0.7332, 0.8526, 0.8464], ["O", 0.0106, 0.8073, 0.75], ["O", 0.6765, 0.8865, 0.9587], ["O", 0.8432, 0.5366, 0.8591], ["O", 0.2893, 0.0014, 0.7011], ["Al", 0.0941, 0.3891, 0.7566], ["O", 0.0166, 0.9681, 0.6516], ["O", 0.1089, 0.9639, 0.8005], ["Al", 0.867, 0.827, 0.7407], ["Al", 0.9952, 0.8042, 0.9434], ["O", 0.7473, 0.0875, 0.7917], ["O", 0.3297, 0.7567, 0.9658], ["B", 0.0754, 0.5147, 0.918], ["O", 0.5093, 0.5698, 0.7841], ["O", 0.2576, 0.3123, 0.8126], ["O", 0.0703, 0.2061, 0.9494], ["O", 0.81, 0.2215, 0.9583], ["B", 0.8368, 0.3605, 0.9583], ["O", 0.7746, 0.7866, 0.707], ["O", 0.7051, 0.3545, 0.6507], ["O", 0.7305, 0.8394, 0.6557], ["Al", 0.134, 0.4003, 0.8228], ["O", 0.511, 0.3281, 0.7899], ["O", 0.1306, 0.2665, 0.7332], ["Al", 0.3668, 0.3747, 0.7801], ["Al", 0.9979, 0.9347, 0.8824], ["O", 0.0929, 0.4006, 0.9185], ["O", 0.9058, 0.2572, 0.7439], ["O", 0.8422, 0.6653, 0.655], ["O", 0.6869, 0.3174, 0.8376], ["Al", 0.8415, 0.6588, 0.8852], ["O", 0.309, 0.1759, 0.9621], ["O", 0.2794, 0.5894, 0.8168], ["Al", 0.6694, 0.0953, 0.6793], ["O", 0.1391, 0.7947, 0.9592], ["O", 0.5324, 0.4696, 0.9602], ["O", 0.271, 0.4644, 0.7677], ["O", 0.0331, 0.8695, 0.6972], ["O", 0.315, 0.1262, 0.654], ["O", 0.3054, 0.3412, 0.6962], ["O", 0.5136, 0.0479, 0.9608], ["Al", 0.5884, 0.9857, 0.813], ["O", 0.1553, 0.7107, 0.7056], ["O", 0.2599, 0.8793, 0.7577], ["B", 0.501, 0.1757, 0.9043], ["Al", 0.6521, 0.1006, 0.9387], ["B", 0.0388, 0.0835, 0.9368], ["Al", 0.8336, 0.263, 0.7781], ["Al", 0.1515, 0.6838, 0.6674], ["O", 0.9589, 0.5014, 0.9043], ["O", 0.7233, 0.3327, 0.7753], ["O", 0.5002, 0.3094, 0.6917], ["O", 0.0921, 0.5362, 0.7424], ["O", 0.1755, 0.8356, 0.6512], ["O", 0.5591, 0.0302, 0.8491], ["O", 0.3986, 0.7674, 0.764], ["B", 0.3728, 0.8721, 0.7712], ["Al", 0.8813, 0.8273, 0.6738], ["O", 0.2125, 0.436, 0.9649], ["O", 0.8904, 0.9937, 0.7523], ["O", 0.5174, 0.0446, 0.6561], ["O", 0.8433, 0.7996, 0.8654], ["O", 0.9633, 0.47, 0.9631], ["B", 0.3493, 0.6298, 0.6833], ["Al", 0.6827, 0.0806, 0.879], ["O", 0.3934, 0.0627, 0.8919], ["O", 0.633, 0.1775, 0.9052], ["O", 0.0858, 0.0215, 0.8491], ["O", 0.7168, 0.3742, 0.9596], ["Al", 0.1832, 0.6715, 0.8312], ["Al", 0.1646, 0.9757, 0.6707], ["Al", 0.6963, 0.5168, 0.9435], ["O", 0.5866, 0.7663, 0.8687], ["O", 0.6437, 0.9614, 0.7012], ["Al", 0.8265, 0.506, 0.6679], ["O", 0.6962, 0.5323, 0.7683], ["O", 0.0751, 0.259, 0.6525], ["O", 0.2946, 0.6583, 0.657], ["Al", 0.6446, 0.8152, 0.6905], ["O", 0.3544, 0.3001, 0.7453], ["O", 0.6068, 0.4722, 0.8427], ["Al", 0.7817, 0.9373, 0.7865], ["Al", 0.1093, 0.8249, 0.7826], ["B", 0.6366, 0.3326, 0.6984], ["O", 0.8519, 0.2484, 0.8699], ["B", 0.2677, 0.3024, 0.7253], ["Al", 0.3794, 0.0002, 0.8563], ["O", 0.3687, 0.15, 0.839], ["Al", 0.4007, 0.3164, 0.9404], ["B", 0.0248, 0.9667, 0.8207], ["O", 0.4453, 0.9644, 0.7929], ["O", 0.8247, 0.1643, 0.6556], ["Al", 0.9276, 0.435, 0.8692], ["O", 0.2671, 0.8276, 0.8502], ["O", 0.0339, 0.2328, 0.843], ["O", 0.8413, 0.6701, 0.9606], ["O", 0.0891, 0.6916, 0.8035]]}, "definitions": "The barrier for holes is the channel's valence edge less the insulator's, and that for electrons is the insulator's conduction edge less the channel's. By our own rule, the glass's valence edge passes over one filled level for every 20 anions, which in oxides usually puts it 0.2 to 0.7 eV under the highest, and with nitrogen can put it further. Its conduction edge passes over up to as many empty levels that are spread over fewer than ten atoms.", "run_times": ["r²SCAN and HSE06 on the channel's crystal (4 atoms): 11 s on 16 vCPUs (Intel Xeon).", "melt, quench and vibrations of the glass with PET-MAD, 6 runs (125 atoms): 1,230 to 2,895 s each on 4 vCPUs (AMD EPYC, Intel Xeon).", "r²SCAN relaxation of the glass in the DFT code, 6 runs (125 atoms): 151 to 278 s each on 16 vCPUs (AMD EPYC).", "levels of the glass in the DFT code, once with HSE06 and twice with dielectric-dependent PBE0, 6 runs (125 atoms): 172 to 465 s each on 16 vCPUs (AMD EPYC, Intel Xeon).", "melt and quench of the insulator on the channel with PET-MAD, 10 runs (307 atoms): 776 to 2,250 s each on 16 vCPUs (AMD EPYC, Intel Xeon).", "r²SCAN relaxation of the stack in the DFT code, 10 runs (397 atoms): 310 to 923 s each on 16 vCPUs (AMD EPYC)."]}